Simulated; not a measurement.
{"formula": "V5W2Mo5", "space_group": "C2/m", "property": "orbital make-up of the electronic states", "method": {"name": "r²SCAN, with Löwdin's projections of the states", "program": "our DFT code", "known_error": "In our tests on 61 crystals, our DFT code and VASP agreed within 0.05 eV on a centre and 1 point on a share nine times in ten, but another choice of orbitals often changes a share by 10 to 60% of itself, and typically moves a centre by 0.1 eV, or by 0.3 for an early metal's d and 0.7 for a metal's p."}, "notes": ["Our DFT code projects the states on free atoms' orbitals, made orthogonal by Löwdin's method, and our own script averages over energy, so counts and shares are approximate.", "A shell's centre is the mean energy of the middle 80% of its filled states, over all its element's atoms, and its marks are the means around their 10% and 90% points. Its count includes its share of the bonds, so a formally empty shell has one too.", "Energies are from the Fermi level, and states are counted down to −17 eV. A shell may have gaps between its marks, so its centre is a mean and needn't be a level. Weight in a distant band can pull a mark far out, and the centre too.", "Densities of states are of both spins, and are converged to about 5%, except beside narrow peaks and in dips. Those at the Fermi level are averaged over about 0.1 eV, so beside a steep edge they take in its tail.", "The rest of the states lies in shells that aren't named, such as most elements' outer s, or in no orbital, as between the atoms. Most metals' empty p shells aren't projected on, so their neighbours' counts and shares take in part of that weight.", "These states are calculated without spin–orbit coupling, which would split W 5d."], "structure": {"cell": {"a": 9.239, "b": 4.351, "c": 9.262, "beta": 109.53}, "sites": [["V", "2a", 0, 0, 0], ["V", "4i", 0.1659, 0, 0.5017], ["V", "4i", 0.2512, 0, 0.2542], ["W", "4i", 0.0804, 0, 0.7489], ["Mo", "2d", 0, 0.5, 0.5], ["Mo", "4i", 0.3326, 0, -0.0001], ["Mo", "4i", 0.4124, 0, 0.7477]], "relaxed_in": "r²SCAN", "starting_structure": "a calculated one from the Alexandria database"}, "values": {"filled_shells": {"V 3d": {"electrons_per_atom": 3.9, "centre_eV": -1.58, "lower_mark_eV": -3.6, "upper_mark_eV": -0.4}, "W 5d": {"electrons_per_atom": 5.0, "centre_eV": -2.4, "lower_mark_eV": -4.1, "upper_mark_eV": -0.7}, "Mo 4d": {"electrons_per_atom": 5.3, "centre_eV": -2.48, "lower_mark_eV": -4.2, "upper_mark_eV": -0.8}}, "states_at_the_fermi_level_per_eV_per_atom": 0.59, "mean_states_per_eV_per_atom_in_ranges_from_the_fermi_level": {"−1.5 to 0 eV": 1.25, "−0.3 to 0 eV": 0.75, "0 to 0.3 eV": 0.51, "0 to 1.5 eV": 0.63}, "shares_at_the_fermi_level_percent": {"V 3d": 50, "Mo 4d": 23, "W 5d": 9, "the rest": 19}, "states_at_the_fermi_level_per_eV_per_atom_of_its_element": {"V 3d": 0.71, "W 5d": 0.31, "Mo 4d": 0.32}}, "ground_state": {"method": "r²SCAN", "program": "our DFT code", "energy_above_hull_meV_per_atom": 15, "magnetic_order": "none"}, "notes_on_the_results": {"notes": ["Within 1.5 eV of the Fermi level the density of states, per eV and atom and averaged over about 0.1 eV, is highest (1.66) at −0.85 eV. It stays above half of that from −2.73 to −0.23 eV, which reaches beyond those 1.5 eV. Within 1.5 eV of the Fermi level it is lowest (0.46) at +0.55 eV."]}, "run_times": {"this_property": ["Our DFT code, r²SCAN single point with density of states (12 atoms, 10×10×10 k-mesh, 17×17×17 k-mesh for the density of states): 2.3 min on 16 vCPUs (AMD EPYC)."]}}